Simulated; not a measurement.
{"material": "amorphous Ca₆₀Al₃₀Ga₁₀", "nominal_atomic_percent": {"Al": 30.0, "Ca": 60.0, "Ga": 10.0}, "how_its_cells_were_made": "The learned potential PET-MAD-S 1.6 cooled 6 melts of about 100 atoms (starting temperature 1400 to 1600 K) at 16 to 17 K/ps, with its pressure corrected to DFT's, to 45% of their starting temperature, and then to 300 K in a few ps. VASP, in r²SCAN at one k-point, without spin, then relaxed each glass's atoms and volume at 0 K. So fast a quench leaves more disorder than a real glass has, and the composition may really crystallise or unmix.", "cell": "Number 1 of 6. One cell's values scatter about the glass's.", "atoms_in_the_cell": {"Al": 30, "Ca": 60, "Ga": 10}, "structure": {"method": "A learned potential's quench, relaxed in r²SCAN by VASP.", "cubic_cell_side_angstrom": 14.548, "positions_angstrom": {"Al": [[6.01, 0.25, 6.46], [3.51, 14.11, 11.37], [4.18, 2.1, 6.8], [6.24, 14.31, 11.14], [0.21, 12.03, 4.69], [9.46, 3.58, 7.9], [11.55, 5.07, 6.49], [11.66, 5.23, 11.89], [2.43, 1.85, 12.35], [5.1, 11.88, 7.45], [2.49, 5.92, 13.92], [5.32, 5.95, 0.03], [11.19, 9.01, 7.96], [1.51, 9.36, 10.47], [3.37, 8.43, 3.41], [10.05, 3.66, 10.61], [9.77, 9.42, 10.37], [5.1, 1.3, 13.06], [10.51, 13.77, 6.72], [14.12, 11.16, 10.97], [10.38, 1.4, 2.2], [4.57, 14.23, 8.8], [11.98, 2.29, 11.94], [1.03, 7.4, 12.27], [3.75, 7.22, 5.8], [5.4, 12.72, 4.95], [7.61, 4.59, 10.14], [12.05, 7.76, 5.7], [6.31, 7.42, 6.61], [6.41, 3.48, 14.46]], "Ca": [[13.64, 14.12, 6.98], [4.07, 7.98, 12.14], [2.01, 12.2, 9.2], [8.6, 4.02, 2.2], [8.39, 13.99, 4.39], [3.27, 11.84, 2.59], [12.66, 9.24, 2.86], [12.13, 13.73, 3.5], [14.22, 9.77, 7.45], [1.38, 8.51, 0.85], [3.3, 4.24, 4.4], [2.92, 10.43, 5.68], [8.28, 1.88, 12.41], [6.53, 9.89, 4.31], [9.09, 11.63, 1.5], [6.99, 7.54, 9.92], [14.35, 3.45, 5.68], [8.29, 5.55, 12.98], [11.15, 14.39, 14.12], [11.04, 10.94, 5.52], [7.81, 9.33, 12.88], [8.04, 9.94, 7.67], [14.21, 1.61, 0.01], [0.69, 7.18, 4.97], [7.79, 13.29, 8.49], [14.35, 11.89, 0.94], [6.55, 2.06, 9.03], [4.71, 0.81, 3.49], [2.77, 14.33, 0.03], [4.64, 5.08, 7.96], [5.24, 9.12, 0.95], [9.39, 7.73, 1.26], [11.92, 5.45, 3.4], [0.47, 4.78, 1.84], [7.44, 0.76, 1.11], [4.61, 4.3, 11.79], [2.36, 11.25, 12.78], [11.57, 10.52, 13.11], [5.36, 11.35, 10.55], [10.91, 2.19, 5.28], [7.0, 3.32, 5.47], [3.39, 3.22, 0.6], [11.54, 11.85, 9.25], [5.83, 12.63, 13.97], [5.92, 6.43, 3.36], [2.09, 1.97, 9.14], [12.78, 7.05, 14.11], [1.34, 6.4, 9.03], [11.31, 3.66, 0.12], [10.22, 6.41, 9.26], [0.34, 4.27, 12.21], [2.72, 13.95, 6.19], [12.95, 8.13, 10.62], [0.84, 0.7, 3.33], [9.13, 6.97, 5.41], [14.31, 14.4, 11.37], [12.82, 3.79, 9.09], [10.57, 0.85, 9.43], [4.0, 8.87, 8.47], [8.83, 12.6, 11.82]], "Ga": [[12.8, 2.38, 2.73], [3.32, 6.33, 1.82], [10.33, 7.71, 12.41], [7.66, 5.46, 7.72], [5.76, 3.43, 2.52], [14.4, 9.59, 13.02], [0.99, 9.9, 3.41], [6.3, 12.56, 2.47], [8.64, 1.15, 6.97], [13.08, 6.75, 7.84]]}}, "density": {"method": "The volume that VASP's r²SCAN gave after the learned potential's quench.", "known_error": "Against 31 measured amorphous metals it was 3% high on average, and its root-mean-square error in a change was 9%.", "g_per_cm3": 2.11}, "resistivity": {"method": "Calculated by the Kubo–Greenwood formula, in r²SCAN without spin, by our plane-wave PAW DFT code, at 500 eV on a shifted 3×3×3 mesh. The formula's delta function is broadened to a half-width of 0.1 eV at 1/e of its height. The conductivity is averaged over the axes. The structure is VASP's relaxed one, with no thermal motion, so the temperature enters only by the Fermi function. Spin–orbit coupling, localisation beyond the cell, and a real sample's impurities, voids and surfaces are left out.", "known_error": "It narrowly missed our bar on 93 measured amorphous metals with under 40% of Mn, Fe and Co. It was about 10% low on average, and the root-mean-square error of the logarithm was 26% (32% among films), against 53% for one constant. By a split made afterwards, the 71 that are based on transition metals give 21% against 28%, with 83% of clearly different pairs in the right order, where our bar is 85%. All ten that measure over 300 µΩ cm came out at 0.4 to 0.7 of that. Only one of the 93 held nitrogen, and none was a boride or phosphide of an early transition metal.", "at_300_k_microohm_cm": 211.0, "at_other_broadenings_microohm_cm": {"0.05 eV": 213.0, "0.2 eV": 217.0, "0.4 eV": 216.0}, "notes_on_the_results": {"cautions": ["The ten checked alloys that were calculated at over 200 µΩ cm came out at 0.5 to 1.4 of their measured values, and mostly too low."]}}, "density_of_states": {"method": "Our sums over the same levels, in r²SCAN without spin, by our plane-wave PAW DFT code, each broadened by exp(−x²/s²) with s = 0.15 eV, and counting both spins.", "known_error": "It wasn't checked against measurements. A measured Sommerfeld coefficient is larger than the bare one, by the electrons' coupling to vibrations and spins.", "at_the_fermi_level_per_ev_and_atom": 0.65}, "run_times": ["r²SCAN ground state and Kubo–Greenwood sums in our DFT code (100 atoms): 391 s on 16 vCPUs (AMD EPYC)."]}